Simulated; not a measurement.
{"step": "H in the S vacancy + H on a nearby anion → the vacancy + H₂, in a cell of charge +2", "site": "a vacancy of S", "place": "1.5 Å into the monolayer MoS₂ from interface 1, monolayer MoS₂ under amorphous Al₂O₃", "stack": "amorphous Al₂O₃ on monolayer MoS₂", "series": ["the reactions of one S vacancy (at S24, a vacancy of S) in a stack of amorphous Al₂O₃ on monolayer MoS₂, by the reagent"], "model": "The clean cell has 210 atoms and is 12.7 × 11.0 Å in the plane. It repeats 6 Å of monolayer MoS₂ and 13 Å of amorphous Al₂O₃, with no vacuum. The periodic stack alternates unstrained monolayer MoS₂ with amorphous Al₂O₃, whose outermost O atoms are 11 Å apart, across van der Waals gaps. The oxide's faces have 2.9 hydroxyl groups per nm². The oxide was melted and quenched alone, between flat walls, on the learned potential NEP89, and then annealed on the learned potential PET-MAD, while a restraint kept the film from polarising along the normal. This one was chosen from 8 that r²SCAN+rVV10 relaxed, by their energies, gaps, built-in fields and odd coordinations. r²SCAN+rVV10 aged it by keeping whichever of 168 local disturbances lowered it, and relaxed its atoms and its period. It is one model of many possible local structures. The disorder of so small a cell leaves a built-in field of about 0.4 V/nm in the film, in HSE06, which shifts its levels with depth.", "method": "Plane-wave PAW DFT in our DFT code, with waves that fade out about a cutoff of 510 eV and end at 561, the one k-point (¼, ¼, ¼) and 0.01 eV of Gaussian smearing. A model of springs sketched routes for this step, with its possible partners and the sides from which they meet. A learned potential followed those, and proposed 3 routes. The meta-GGA r²SCAN took a single point at each one's top, and relaxed the ends of each, with all atoms free in a fixed lattice. It ran a climbing-image nudged elastic band of five inner images on 3 of them, and the one with about the lowest top is given, with a preference for the named bonds and for low ends. The screened hybrid HSE06 then relaxed that route's ends and band again. The values in the double range-separated hybrid HISS are single points on HSE06's structures. In this stack r²SCAN has rVV10 and HSE06 has D3(BJ), and the others have no dispersion. A charge's periodic images are removed by this study's own solution of Komsa and Pasquarello's model for layered dielectrics. A band edge is the bulk's in the same functional, lined up by the potential in its layer. In the model that corrects for periodic images, the sheet has its bulk crystal's permittivities over one layer's spacing, and a further 0.6 Å of vacuum, with smoothed edges, parts it from the insulator on each side. That width was fitted to the far atoms' potentials in 58 charged states of such stacks with glasses, and in five with h-BN. Every functional's start, top and end were solved with a search for lower electronic states. This is one step at one site of one model, and another mechanism can be lower. The energies have no vibrations, tunnelling or temperature.", "known_errors": "Against 10 measured activation energies of H₂'s reaction with dangling bonds and of the H's loss, with zero-point terms, HSE06 was 0.35 eV off on average (16% of their size). That missed our marks, but beat predicting no change between like cases. The others' mean misses were: HISS 0.36 eV (17%), r²SCAN 0.39 eV (18%). At the Si and Ge of a channel, its barriers counted from H₂ in the gas were on average 0.33 eV too low (21%), and its energies to free an H atom 0.48 eV too high (18%). Some of the measured barriers count from H₂ dissolved in the oxide, which could move that first error by 0.1 eV (6%) either way. Those are all in Si, SiGe, SiC or SiO₂, and no other material's, passivant's or step's energy was checked. In 162 cases drawn at random, a wider search from another seed found a top over 0.1 eV lower in r²SCAN for 11, by up to 1.05 eV (65% of its barrier). In 124 cases, VASP's r²SCAN barrier on the same structures differed by 0.01 eV on average (0.9%).", "notes": ["In HSE06 and HISS the top is lower with more unpaired spins than the path had, and has that state's energy, without a relaxation of its own.", "In HSE06 and HISS the end has a hole in the stack's own bands, or on atoms further from the site. Its energy then may depend on this thin cell, so no barrier or reaction energy uses it.", "In r²SCAN the top has a hole in the stack's own bands, or on atoms further from the site. Its energy then may depend on this thin cell, so no barrier or reaction energy uses it.", "In r²SCAN the end has two holes in the stack's own bands, or on atoms further from the site. Its energy then may depend on this thin cell, so no barrier or reaction energy uses it."], "conventions": "The reaction energy is the end's less the start's. Each is this route's own local minimum, with the reactants or the products side by side, and their lowest form can lie well under it. Atoms keep their numbers in the clean stack, but for added ones and the site's own H, which follow those, and z runs across the layers. Each near atom is given in one periodic image, so a bond may cross the cell's edge. An IAO charge is an atom's charge in our DFT code's intrinsic atomic orbitals. This thin cell's gap is wider than the bulk's, so it can hold a carrier on atoms that it would leave in a thick layer.", "bonds_in_HSE06": {"broken": ["S21–H212", "Mo23–H211", "Mo35–H211", "Mo35–H212", "Mo38–H211"], "formed": ["H211–H212"]}, "barrier_eV": {"HSE06": 0.65, "HISS": 0.69}, "agreement_of_the_functionals": {"spread_of_the_barrier": "0.04 eV, or 6% of HSE06's barrier"}, "paths": {"HSE06": {"distance_along_it_angstrom": [0.0, 1.15, 2.26, 3.54, 4.47, 6.07, 8.13], "uncorrected_energy_eV": [0.0, 0.29, 0.43, 0.44, 0.49, 0.79, 0.75], "lengths_angstrom": {"S21–H212": [1.43, 2.21, 2.37, 3.0, 3.27, 3.11, 2.98], "Mo23–H211": [2.08, 2.5, 2.11, 1.95, 2.5, 3.42, 3.71], "Mo35–H211": [1.96, 1.89, 2.17, 3.18, 3.19, 3.65, 3.63], "Mo35–H212": [1.98, 1.84, 2.06, 2.43, 2.45, 2.9, 3.31], "Mo38–H211": [2.08, 2.46, 2.43, 2.42, 2.09, 3.37, 3.44], "H211–H212": [2.27, 0.89, 0.88, 0.84, 0.82, 0.76, 0.75]}}, "r²SCAN": {"distance_along_it_angstrom": [0.0, 0.82, 1.5, 2.43, 3.29, 3.94, 4.35], "uncorrected_energy_eV": [0.0, 0.32, 0.27, 0.56, 0.38, 0.31, 0.31], "lengths_angstrom": {"S21–H212": [1.42, 1.95, 2.32, 2.62, 2.86, 2.97, 2.99], "Mo23–H211": [2.07, 2.22, 2.57, 2.91, 3.3, 3.78, 3.79], "Mo35–H211": [1.97, 1.85, 1.98, 2.64, 3.19, 3.64, 3.68], "Mo35–H212": [2.02, 1.73, 1.91, 2.63, 3.21, 3.37, 3.38], "Mo38–H211": [2.07, 2.31, 2.49, 2.75, 3.12, 3.48, 3.49], "H211–H212": [2.29, 1.3, 0.85, 0.76, 0.75, 0.74, 0.75]}}}, "hydrogen's_vibrations_in_r²SCAN": {"moving_atoms_with_all_others_held": ["H211", "H212"], "harmonic_modes_per_cm": {"start": [514, 709, 750, 876, 1074, 1900], "top": ["371i", 156, 314, 352, 362, 3999], "end": [145, 210, 247, 440, 478, 4353]}, "zero_point_energy_to_add_eV": {"barrier": {"H": -0.04, "D": -0.028}, "reverse_barrier": {"H": -0.043, "D": -0.03}, "reaction_energy": {"H": 0.003, "D": 0.002}}}, "rates": {"about": "Estimates as (kT/h) exp(−barrier/kT), with any zero-point term above, and with no entropy or tunnelling. They are for atoms that already lie as at that end, so the supply of a reactant isn't in them. A barrier under 0.15 eV has none, nor has a path with no top between its ends, or an end that is held or that lies over a dip. The isotope ratio is from the harmonic partition functions of the modes above. An error of 0.1 eV is a factor of 18 at 125 °C, and of 6 at 400 °C.", "forward at 125 °C": {"log10_per_second": {"HSE06": 5.2, "HISS": 4.7}, "spread_in_decades": 0.5, "rate_over_that_with_D_for_every_moving_H": 0.9}, "forward at 400 °C": {"log10_per_second": {"HSE06": 8.6, "HISS": 8.3}, "spread_in_decades": 0.3, "rate_over_that_with_D_for_every_moving_H": 1.0}}, "electrons_in_HSE06": {"gap of monolayer MoS₂, eV": 2.12, "start": {"iao_charges": {"H211": -0.23, "H212": 0.11, "Mo38": 0.47, "Mo35": 0.43, "Mo23": 0.46, "S21": -0.01}, "localised orbitals over the valence edge of monolayer MoS₂": [{"eV": 0.33, "spin": "both", "filling": 0.0, "largest_shares": {"Mo35": 0.23, "Mo38": 0.18, "H211": 0.08, "Mo23": 0.07}}]}, "top": {"iao_charges": {"H211": 0.06, "H212": -0.06, "Mo38": 0.43, "Mo35": 0.43, "Mo23": 0.43, "S21": -0.13}, "hirshfeld_spins": {"Mo35": 0.21, "Mo23": 0.18, "Mo38": 0.18, "Mo9": -0.07}, "localised orbitals over the valence edge of monolayer MoS₂": [{"eV": 0.03, "spin": "down", "filling": 0.0, "largest_shares": {"Mo35": 0.16, "Mo38": 0.16, "Mo23": 0.15, "H212": 0.08}}]}, "end": {"iao_charges": {"H211": 0.01, "H212": 0.01, "Mo38": 0.41, "Mo35": 0.42, "Mo23": 0.41, "S21": -0.13}, "hirshfeld_spins": {"Mo38": 0.16, "Mo35": 0.16, "Mo23": 0.13, "Mo41": -0.05}}}, "ends_in_HSE06": {"start": [{"atom": "H211", "bonds_angstrom": {"Mo35": 1.959, "Mo23": 2.08, "Mo38": 2.085}, "bond_angles_degrees": [97.1, 99.6, 99.7]}, {"atom": "H212", "bonds_angstrom": {"S21": 1.43, "Mo35": 1.979}, "bond_angles_degrees": [98.4]}, {"atom": "Mo38", "bonds_angstrom": {"H211": 2.085, "S27": 2.358, "S40": 2.37, "S39": 2.38, "S25": 2.383, "S28": 2.383}}, {"atom": "Mo35", "bonds_angstrom": {"H211": 1.959, "H212": 1.979, "S22": 2.372, "S25": 2.374, "S37": 2.387, "S36": 2.412}}, {"atom": "Mo23", "bonds_angstrom": {"H211": 2.08, "S11": 2.361, "S10": 2.379, "S13": 2.379, "S25": 2.385, "S14": 2.387}}, {"atom": "S21", "bonds_angstrom": {"H212": 1.43, "Mo20": 2.403, "Mo32": 2.428}, "bond_angles_degrees": [83.0, 113.3, 115.3]}], "end": [{"atom": "H211", "bonds_angstrom": {"H212": 0.745}}, {"atom": "H212", "bonds_angstrom": {"H211": 0.745}}, {"atom": "Mo38", "bonds_angstrom": {"S27": 2.352, "S25": 2.363, "S28": 2.373, "S39": 2.374, "S40": 2.374}}, {"atom": "Mo35", "bonds_angstrom": {"S25": 2.363, "S21": 2.369, "S22": 2.37, "S36": 2.371, "S37": 2.378}}, {"atom": "Mo23", "bonds_angstrom": {"S10": 2.363, "S11": 2.365, "S25": 2.366, "S13": 2.368, "S14": 2.379}}, {"atom": "S21", "bonds_angstrom": {"Mo35": 2.369, "Mo20": 2.37, "Mo32": 2.399}, "bond_angles_degrees": [82.9, 83.0, 83.6]}]}, "near_atoms_in_HSE06_angstrom": {"start": {"H212": [1.4, -1.45, -0.43], "H211": [-0.08, -0.01, -1.38], "Mo35": [1.41, -0.87, -2.32], "Mo38": [-0.11, 1.82, -2.38], "Mo23": [-1.68, -0.88, -2.38], "S36": [3.03, 0.05, -0.8], "O167": [-1.17, 0.66, 2.82], "S21": [1.43, -2.86, -0.65], "S39": [1.43, 2.73, -0.81], "S10": [-1.7, -2.65, -0.78], "Al91": [0.04, -0.51, 3.31], "S27": [-1.69, 2.7, -0.87], "O109": [-0.07, -2.14, 2.63], "S13": [-3.25, 0.03, -0.84], "O202": [1.7, 0.22, 3.11], "S25": [-0.1, 0.01, -3.93], "Mo45": [3.02, 1.84, -2.35], "Mo20": [-0.15, -3.6, -2.3], "Mo26": [-3.27, 1.83, -2.39], "S37": [3.02, -0.01, -3.86], "S22": [1.47, -2.71, -3.82], "S40": [1.43, 2.79, -3.89], "S11": [-1.72, -2.71, -3.87], "S28": [-1.67, 2.77, -3.91], "S14": [-3.28, -0.02, -3.92], "Mo42": [4.63, -0.9, -2.32], "Mo32": [3.06, -3.63, -2.27], "S33": [4.66, -2.72, -0.75], "Mo17": [1.45, 4.61, -2.32], "Mo9": [-3.29, -3.62, -2.29], "S7": [-0.15, -5.48, -0.79], "Mo6": [-1.71, 4.6, -2.34], "Mo12": [-4.87, -0.9, -2.35], "S18": [3.05, 5.49, -0.77]}, "top, those over 0.1 Å from the start": {"H212": [0.0, 0.0, 0.0], "H211": [-0.41, 0.27, 0.58], "Mo38": [-0.16, 1.91, -2.36], "Mo23": [-1.78, -0.87, -2.34], "S21": [1.41, -2.66, -0.8], "S25": [-0.16, 0.05, -3.82]}, "end, those over 0.1 Å from the start": {"H212": [0.34, -0.44, 0.64], "H211": [0.13, 0.27, 0.71], "Mo35": [1.57, -0.96, -2.39], "Mo38": [0.02, 1.73, -2.4], "Mo23": [-1.54, -0.94, -2.37], "S36": [3.11, -0.05, -0.84], "S21": [1.56, -2.74, -0.82], "S39": [1.56, 2.64, -0.84], "S10": [-1.52, -2.72, -0.81], "S27": [-1.53, 2.6, -0.85], "S13": [-3.09, -0.05, -0.83], "S25": [0.02, -0.07, -3.93], "Mo45": [3.16, 1.76, -2.37], "Mo20": [0.01, -3.68, -2.34], "Mo26": [-3.14, 1.76, -2.36], "S37": [3.18, -0.09, -3.91], "S22": [1.62, -2.79, -3.9], "S40": [1.57, 2.7, -3.91], "S11": [-1.59, -2.78, -3.86], "S28": [-1.55, 2.7, -3.9], "S14": [-3.15, -0.09, -3.89], "Mo42": [4.76, -0.97, -2.32], "Mo32": [3.17, -3.71, -2.31], "S33": [4.76, -2.8, -0.78], "Mo17": [1.59, 4.53, -2.33], "Mo9": [-3.14, -3.7, -2.27], "S7": [0.02, -5.54, -0.81], "Mo6": [-1.56, 4.52, -2.32], "Mo12": [-4.74, -0.97, -2.31], "S18": [3.17, 5.44, -0.79]}}, "other_routes_in_r²SCAN": ["Its top lies 0.01 eV over the given one's.", "Its top lies 0.00 eV over the given one's."], "run_times": ["r²SCAN relaxation in our DFT code (210 atoms): 71 s on 16 vCPUs (AMD EPYC).", "r²SCAN single point with a search for lower states in our DFT code, 4 runs (210 to 211 atoms): 210 to 948 s each on 16 vCPUs (AMD EPYC, Intel Xeon 6975P-C).", "sketches of the reaction's routes from a model of springs: 4 s on 2 vCPUs (AMD EPYC).", "searches for saddles and their ends with a learned potential, and not DFT (211 atoms): 76 s on one shared H100.", "r²SCAN single point in our DFT code, 3 runs (211 atoms): 49 to 73 s each on 16 vCPUs (Intel Xeon, Intel Xeon Platinum 8488C).", "r²SCAN relaxation of a reaction's end in our DFT code, 6 runs (211 atoms): 127 to 444 s each on 16 vCPUs (AMD EPYC, AMD EPYC 9755, Intel Xeon).", "r²SCAN elastic band in our DFT code, 3 runs (211 atoms): 947 to 1,194 s each on 16 vCPUs (Intel Xeon, Intel Xeon 6975P-C).", "HSE06 single point with a search for lower states in our DFT code (211 atoms): 2,471 s on 16 vCPUs (Intel Xeon).", "HSE06 single point with a search for lower states in our DFT code, 4 runs (210 to 211 atoms): 34 to 117 s each on one H100.", "HSE06 relaxation in our DFT code (210 atoms): 489 s on 16 vCPUs (AMD EPYC).", "HSE06 single point with a search for lower states in our DFT code (210 atoms): 40 s on one H200.", "HSE06 relaxation of a reaction's end in our DFT code, 2 runs (211 atoms): 535 to 682 s each on 16 vCPUs (Intel Xeon).", "HSE06 elastic band in our DFT code (211 atoms): 9,188 s on 16 vCPUs (Intel Xeon).", "HISS single point with a search for lower states in our DFT code, 3 runs (211 atoms): 64 to 146 s each on one H100.", "HISS single point with a search for lower states in our DFT code (210 atoms): 93 s on one H200.", "r²SCAN displacements of hydrogen in our DFT code, 3 runs (211 atoms): 205 to 369 s each on 16 vCPUs (AMD EPYC, AMD EPYC 9755)."]}